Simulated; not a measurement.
{"formula": "Na3MoO3F3", "space_group": "R3", "property": "electric field gradients and quadrupole couplings", "method": {"name": "r²SCAN", "program": "dft", "known_error": "In our tests on 74 crystals, 83 quadrupole couplings of various elements lay typically 10% from the measured ones, and within 25% four times in five, though small ones can be far off."}, "notes": ["The gradients are for atoms at rest. Vzz is the tensor's principal value of largest size. A coupling is the size of eQVzz/h, for the isotope's tabulated quadrupole moment Q (Stone, IAEA, INDC(NDS)-0833, 2021). A site's number counts its element's sites in the structure's order.", "The remaining notes are on the crystal's structure and ground state.", "In a wide-gap oxide of Ti, V, Nb, Ta, Mo or W, the gap in r²SCAN is typically 0 to 15% below the measured edge of absorption, by our tests."], "values": {"sites": {"Na1": {"Vzz_1e21_V_per_m2": 0.89, "asymmetry": 0.0, "Vzz_axis": "along c", "isotope": "23Na", "quadrupole_coupling_size_MHz": 2.23, "highest_NQR_line_MHz": 1.11}, "Na2": {"Vzz_1e21_V_per_m2": 0.22, "asymmetry": 0.0, "Vzz_axis": "along c", "isotope": "23Na", "quadrupole_coupling_size_MHz": 0.56, "highest_NQR_line_MHz": 0.28}, "Na3": {"Vzz_1e21_V_per_m2": 0.117, "asymmetry": 0.0, "Vzz_axis": "along c", "isotope": "23Na", "quadrupole_coupling_size_MHz": 0.295, "highest_NQR_line_MHz": 0.147}, "Mo": {"Vzz_1e21_V_per_m2": 8.37, "asymmetry": 0.0, "isotope": "95Mo", "quadrupole_coupling_size_MHz": 4.45, "highest_NQR_line_MHz": 1.34}, "O": {"Vzz_1e21_V_per_m2": 1.91, "asymmetry": 0.48, "isotope": "17O", "quadrupole_coupling_size_MHz": 1.18, "highest_NQR_line_MHz": 0.34}, "F": {"Vzz_1e21_V_per_m2": 6.81, "asymmetry": 0.07}}}, "structure": {"cell": {"a": 5.591, "c": 14.544}, "sites": [["Na", "3a", 0, 0, 0], ["Na", "3a", 0, 0, 0.2187], ["Na", "3a", 0, 0, 0.502], ["Mo", "3a", 0, 0, 0.7279], ["O", "9b", 0.029, 0.4064, 0.4448], ["F", "9b", 0.0796, 0.6916, 0.291]], "relaxed_in": "r²SCAN", "starting_structure": "a measured one from the Crystallography Open Database"}, "ground_state": {"method": "r²SCAN", "program": "dft", "energy_above_hull_meV_per_atom": 0, "magnetic_order": "none"}, "run_times": {"this_property": ["r²SCAN single point with electric field gradients (10 atoms, 7×7×7 k-mesh): 8 s on 4 vCPUs (AMD EPYC)."]}}